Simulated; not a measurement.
{"formula": "Pt5AuZn2", "space_group": "Pbam", "property": "Bader charges", "method": {"name": "r²SCAN, with Bader's analysis of the density", "program": "our DFT code", "known_error": "In our tests on over 100 crystals, our DFT code's and VASP's mean charges of an element differed by 0.01 e in the median, and by about 0.3 e at most, in perchlorates, where our DFT code's match a calculation with all the electrons."}, "notes": ["A Bader charge is not an oxidation state: in a salt it's usually smaller, and in an alloy it also counts how the atoms share the space.", "Our own script averages the atoms' charges, and gives any maximum of the density on a bond between two like atoms of a non-metal or metalloid to those atoms.", "Electrons between the atoms, as in an electride, count as an atom's unless the density has a maximum there.", "The values leave out spin–orbit coupling."], "values": {"mean_charges_e": {"Pt": -0.28, "Au": -0.19, "Zn": 0.8}, "mean_basin_volumes_Å3": {"Pt": 16.8, "Au": 16.8, "Zn": 10.0}}, "structure": {"cell": {"a": 5.52, "b": 11.04, "c": 3.955}, "sites": [["Pt", "2a", 0, 0, 0], ["Pt", "4g", 0.0073, 0.2483, 0], ["Pt", "4h", 0.2461, 0.8721, 0.5], ["Au", "2c", 0, 0.5, 0], ["Zn", "4h", 0.247, 0.1264, 0.5]], "relaxed_in": "r²SCAN", "starting_structure": "a calculated one from the Alexandria database"}, "ground_state": {"method": "r²SCAN", "program": "our DFT code", "energy_above_hull_meV_per_atom": 38, "magnetic_order": "none"}, "run_times": {"this_property": ["Our DFT code, r²SCAN single point with Bader charges (16 atoms, 378 k-points): 32 s on 16 vCPUs (Intel Xeon)."]}}